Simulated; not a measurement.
{"formula": "Sr2BiIn3O8", "space_group": "R3m", "property": "large polarons", "method": {"name": "r²SCAN, by Fröhlich's model and Feynman's solution of it, from the band masses, the Born charges and the vibrations at Γ", "program": "dft", "known_error": "In our tests on six simple semiconductors and halides, the electrons' coupling lay within 20% of the value that follows from measurements in five (listed by Devreese, arXiv:cond-mat/0004497) and was half of it in CuCl (whose measured phonon we took from memory), and holes, edges of d or f bands and compounds of Pb, Bi or Po weren't tested."}, "notes": ["Spin–orbit coupling is left out. Where an edge is made of the levels of Bi or In, other than s levels, it can change that carrier's mass severalfold, and the other values change with the mass.", "Masses are in electron masses, at the polar phonons' energy from each band edge, and α is the Fröhlich coupling. The model leaves out short-range forces, which can trap a carrier whatever its α.", "Here k is in the reciprocal vectors of the cell that is given.", "The remaining notes are on the crystal's structure and ground state.", "With spin–orbit coupling a gap in r²SCAN is usually too narrow, so it needn't be nearer the real one than the gap without."], "structure": {"cell": {"a": 6.616, "c": 17.718}, "sites": [["Sr", "3a", 0, 0, 0], ["Sr", "3a", 0, 0, 0.3737], ["Bi", "3a", 0, 0, 0.6177], ["In", "9b", 0.1705, 0.8295, 0.8306], ["O", "3a", 0, 0, 0.232], ["O", "3a", 0, 0, 0.7783], ["O", "9b", 0.1505, 0.8495, 0.0975], ["O", "9b", 0.1705, 0.8295, 0.569]], "relaxed_in": "r²SCAN", "starting_structure": "a calculated one from the Alexandria database"}, "values": {"electron_frohlich_coupling": 1.73, "electron_polaron_binding_meV": 107, "electron_polaron_mass_m_e": 0.93, "hole_frohlich_coupling": 3.12, "hole_polaron_binding_meV": 200, "hole_polaron_mass_m_e": 3.6, "mean_longitudinal_polar_phonon_meV": 61}, "ground_state": {"method": "r²SCAN", "program": "dft", "energy_above_hull_meV_per_atom": 97, "magnetic_order": "none"}, "notes_on_the_results": {"notes": ["ε∞ is 4.14 and ε₀ is 10.2, and 1/ε∞ − 1/ε₀, as a mean over directions, is 0.143. The longitudinal polar modes that screen most lie between 41 and 73 meV.", "Electrons, at the zone-boundary point k = (0, 0, 1.5): the conductivity mass is 0.67, and α uses ⟨√m⟩² = 0.63. Summed over the polar modes, α is 1.73, and with a mean phonon of 61 meV the length √(ħ/2mω) is 9.9 Å. The polaron is bound by 107 meV, and its mass is 0.93.", "Holes, at a point near k = (0.11, 0.06, 1.49): the conductivity mass is 1.2, and α uses ⟨√m⟩² = 2.1. Summed over the polar modes, α is 3.12, and with a mean phonon of 61 meV the length √(ħ/2mω) is 5.4 Å. The polaron is bound by 200 meV, and its mass is 3.6. With the band's anisotropy, the coupling adds to the polaron's mass, to first order, as α = 5.07 would in a round band. By direction and band, the masses run from about 0.42 to 8.6 or more, so one mass stands for them only roughly. So heavy a carrier, with so short a length, may really be a small polaron, which this model doesn't describe.", "Each band within 0.12 eV of an edge is calculated out to 0.4 Å⁻¹ from it, and interpolated smoothly between the calculated directions. The conductivity mass is from the carriers' mean squared speed in those bands, by Boltzmann's weights. Their kT is set to two fifths of the phonons' energy, so that a parabolic band's current would be carried at that energy.", "For the coupling and the range of masses, a band is taken as a parabola in each direction, which understates α and the polaron's mass where it flattens further out. Where it doesn't reach the phonons' energy, the parabola is fitted where it comes nearest to that, and is rough. In the coupling, a split-off band counts by its Boltzmann factor at 300 K, or is left out if it's over 0.04 eV away and flat in some direction. A polaron's mass is the conductivity mass times the factor that Feynman's whole solution gives for the ellipsoid that best fits its band.", "The remaining notes are on the crystal's structure and ground state.", "Without spin–orbit coupling, a wide gap in r²SCAN of an oxide of Bi is typically within about 10% of the measured edge of absorption."]}, "run_times": {"this_property": ["r²SCAN DFPT Γ-point phonons, permittivity and Born charges with their ground state (14 atoms, 4×4×4 k-mesh, further k-points of its own for the field's response): 22 s on 16 vCPUs (AMD EPYC).", "r²SCAN single point with band energies, 4 runs (14 atoms, 50 k-points): from 20 s (bands at 8 k-points) to 48 s (bands at 56 k-points) on 4 vCPUs (Intel Xeon), summing to 1.9 min.", "r²SCAN single point with band energies (14 atoms, 50 k-points, bands at 393 k-points): 80 s on 16 vCPUs (Intel Xeon).", "Together these used 35 vCPU-minutes."]}}